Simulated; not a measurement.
{"formula": "Pd15AuIn4", "space_group": "P4/mmm", "property": "relaxed structure and formation energy", "method": {"name": "r²SCAN", "program": "dft", "known_error": "On alloys and other crystals with few anions or none in our tests, it missed measured formation enthalpies by 0.05 eV per atom and volumes by 1.5% on average. Its competing phases and elements may have used any of our builds. Put on one zero, their energies agreed within 0.13 meV per atom in nine of ten, but about one magnetic run in fifty ended in another state."}, "notes": ["A learned potential took the relaxation's first steps, and DFT finished it. No distortion of lower symmetry was looked for, except any that an order of spins or orbitals brings, so the crystal may be unstable against one.", "The values with spin–orbit coupling rest on a further run, with no atom moved. All the others leave it out.", "The hull is built from a list of measured and predicted phases of these elements, in the same method. Most of those were relaxed by a learned potential and then loosely by DFT, which in a few left the potential's cell as it was.", "In our tests the cohesive energies of 22 transition metals missed by 0.4 eV per atom on average, and a compound carries its elements' errors in proportion.", "The states at the Fermi level are averaged over about 0.1 eV.", "A label such as Pd1 counts that element's sites, in the structure's order.", "The formation energy is relative to fcc Pd (ferromagnetic in r²SCAN, unlike the real metal; the moments lower that metal by about 10 meV per Pd atom), fcc Au and tetragonal In.", "Our list of phases has no other structure of this formula, so none was compared."], "structure": {"cell": {"a": 4, "c": 19.853}, "sites": [["Pd", "1a", 0, 0, 0], ["Pd", "2e", 0, 0.5, 0.5], ["Pd", "2g", 0, 0, 0.1977], ["Pd", "2g", 0, 0, 0.3989], ["Pd", "4i", 0, 0.5, 0.099], ["Pd", "4i", 0, 0.5, 0.2984], ["Au", "1c", 0.5, 0.5, 0], ["In", "2h", 0.5, 0.5, 0.1987], ["In", "2h", 0.5, 0.5, 0.3996]], "relaxed_in": "r²SCAN", "before_relaxation": {"source": "a calculated one from the Alexandria database", "space_group": "P4/mmm", "cell": {"a": 4.04, "c": 20.055}, "sites": [["Pd", "1a", 0, 0, 0], ["Pd", "2e", 0, 0.5, 0.5], ["Pd", "2g", 0, 0, 0.198], ["Pd", "2g", 0, 0, 0.399], ["Pd", "4i", 0, 0.5, 0.099], ["Pd", "4i", 0, 0.5, 0.2985], ["Au", "1c", 0.5, 0.5, 0], ["In", "2h", 0.5, 0.5, 0.1988], ["In", "2h", 0.5, 0.5, 0.3998]]}}, "values": {"formation_energy_eV_per_atom": -0.396, "energy_above_hull_meV_per_atom": 23, "cohesive_energy_eV_per_atom": 4.12, "band_gap_eV": 0.0, "states_at_fermi_level_per_eV_per_atom": 0.69, "unenhanced_sommerfeld_coefficient_mJ_per_K2_per_mol_of_atoms": 1.62, "density_g_per_cm3": 11.78, "volume_Å3_per_atom": 15.88, "magnetic_order": "none", "formation_energy_with_spin_orbit_eV_per_atom": -0.396, "band_gap_with_spin_orbit_eV": 0.0, "states_at_fermi_level_with_spin_orbit_per_eV_per_atom": 0.68, "dimensions_of_bonding": 3, "is_polar": false, "nearest_neighbours_Å": {"Pd–Au": 2.8, "Pd–Pd": 2.8, "Pd–In": 2.81}, "neighbours": {"Pd1": "8 Pd at 2.80 Å and 4 Au at 2.83 Å [cuboctahedron]", "Pd2, Pd3, Pd4 and Pd6": "4 In at 2.81 to 2.83 Å and 8 Pd at 2.80 to 2.83 Å [cuboctahedron]", "Pd5": "8 Pd (4 at 2.80 and 4 at 2.83 Å), 2 Au at 2.80 Å and 2 In at 2.81 Å [cuboctahedron]", "Au": "12 Pd (8 at 2.80 and 4 at 2.83 Å) [cuboctahedron]", "In1 and In2": "12 Pd at 2.81 to 2.83 Å [cuboctahedron]"}, "shortest_distances_of_other_pairs_Å": {"Au–In": 3.94, "In–In": 3.98, "Au–Au": 4.0}, "lowest_mixture_of_other_formulas": [{"formula": "Pd4In", "space_group": "I4/m", "share_of_atoms": 0.5, "formation_energy_eV_per_atom": -0.414, "structure_is_from": "our own calculations"}, {"formula": "Pd3In", "space_group": "I4/mmm", "share_of_atoms": 0.4, "formation_energy_eV_per_atom": -0.503, "structure_is_from": "the Materials Project"}, {"formula": "PdAu", "space_group": "I4_1/amd", "share_of_atoms": 0.1, "formation_energy_eV_per_atom": -0.111, "structure_is_from": "our own calculations"}], "energy_above_that_mixture_meV_per_atom": 23}, "notes_on_the_results": {"notes": ["The relaxed crystal is itself among the listed phases, one from Alexandria.", "No lower state came from starting with parallel or opposed spins."]}, "run_times": {"relaxation_and_ground_state": ["The learned potential PET-MAD, first guess at the structure, which DFT may not use (20 atoms): 15 s on 4 vCPUs (AMD EPYC).", "r²SCAN single point, 9 runs (20 atoms): from 27 s (98 k-points, light settings) to 98 s (98 k-points, spin-polarised, light settings) on 4 vCPUs (Intel Xeon), summing to 8.1 min.", "r²SCAN single point, 3 runs: from 24 s (20 atoms, 98 k-points, spin-polarised, light settings) to 48 s (40 atoms, 81 k-points, spin-polarised, light settings) on 16 vCPUs (Intel Xeon), summing to 1.7 min.", "r²SCAN relaxation (20 atoms, 128 k-points, 4 steps): 14 s on 16 vCPUs (Intel Xeon).", "r²SCAN single point with band energies (20 atoms, 144 k-points, bands at 96 k-points): 33 s on 16 vCPUs (Intel Xeon).", "r²SCAN single point with density of states (20 atoms, 50 k-points, 400-point k-mesh for the density of states): 14 s on 16 vCPUs (Intel Xeon).", "r²SCAN+SOC single point with density of states (20 atoms, 50 k-points, 400-point k-mesh for the density of states): 93 s on 16 vCPUs (Intel Xeon).", "Together these used 1.7 vCPU-hours."]}}